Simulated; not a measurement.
{"formula": "BiInS", "space_group": "C2/m", "property": "lattice thermal conductivity", "of": {"temperature_K": 600}, "method": {"name": "the phonons' Boltzmann equation with three-phonon, four-phonon and isotope scattering, and wave-like tunnelling between branches, on forces from r²SCAN+rVV10", "program": "The DFT code, phono3py 4.13 and FourPhonon 1.3, with our own scripts for the force constants", "known_error": "In our test of r²SCAN+rVV10 near 300 K on 14 crystals of layers or chains, and none of molecules, it was typically a factor of 1.4 from the measured value, and mostly too high."}, "notes": ["The crystal is taken as perfectly ordered, and any mixing of its elements on one kind of site, as in a solid solution, would usually lower the conductivity, and greatly if their masses differ widely.", "The conductivity is a mean over directions, for the perfect lattice as it is at 0 K, whether or not that survives to this temperature.", "The force constants were fitted to the forces in 244 randomly displaced supercells, with Born charges found by perturbation theory with r²SCAN.", "Across weak bonds the value is the least sure: in three layered crystals, other random supercells moved it by 11 to 24%, and the ratio of the best direction to the worst by up to 37%.", "The strongest bonds set the cubic forces' share, which says little of a loosely held atom.", "The carriers' medians are weighted by the heat that each mode carries, and that of the free path needn't be the product of the other two. These medians follow whichever modes still carry the heat, so more scattering can raise them.", "The carriers' speed along a direction is only its part that way, and the figures that name no direction are of the mean.", "Branches are counted from the lowest at each wavevector.", "The phonons' mesh has 2,394 wavevectors, and a listed mode's share of the heat is that of all its equivalent wavevectors together. The modes nearest Γ also stand for the longer waves that the mesh misses, so their shares, and those of the lowest frequencies, depend on the mesh. The four-phonon rates are sampled at random, so the lifetime and share of a mode that is scattered mostly that way can be far off.", "Tunnelling between branches is in the conductivity, and is left out of the shares of the heat and of the medians.", "The grains' walls are taken to scatter every phonon. The values by axis within one grain have the bulk crystal's tunnelling.", "Wavevectors q are in the reciprocal axes of the conventional cell.", "The vibrations are calculated without spin–orbit coupling, which can shift them with such heavy atoms.", "The remaining notes are on the crystal's structure and ground state.", "The ground state's two gaps alone don't show whether spin–orbit coupling has inverted the bands.", "Without spin–orbit coupling, the gap in r²SCAN+rVV10 of a compound of Pb, Bi or Po can be far wider than the real one, as it is in PbTe and Bi₂Te₃.", "With spin–orbit coupling a gap in r²SCAN+rVV10 is usually too narrow, unless the bands are inverted, so it needn't be nearer the real one than the gap without."], "caution": "The crystal's structure or ground state is in some doubt; see the notes after the results.", "values": {"conductivity_W_per_m_K": 1.4, "conductivity_by_axis_W_per_m_K": {"a": 0.66, "b": 2.8, "c": 0.94}, "principal_conductivities_W_per_m_K": [0.5, 0.95, 2.8], "isotopically_pure_conductivity_W_per_m_K": 1.4, "conductivity_in_100_nm_grains_W_per_m_K": 1.1, "conductivity_by_axis_within_one_100_nm_grain_W_per_m_K": {"a": 0.44, "b": 2.2, "c": 0.68}, "frequency_below_which_heat_is_carried_in_100_nm_grains_cm-1": {"50%": 32, "90%": 89}, "percent_of_heat_by_the_lowest_three_branches_in_100_nm_grains": 71, "lattice_thermal_diffusivity_mm2_per_s": 1.0, "isochoric_heat_capacity_MJ_per_m3_K": 1.37, "heat_carriers": {"median_free_path_nm": 17, "median_speed_km_per_s": 1.2, "median_lifetime_ps": 13, "percent_of_heat_capacity_that_carries_half_the_heat": 2.2}, "heat_carriers_along_the_best_direction": {"median_speed_km_per_s": 1.1, "median_lifetime_ps": 12, "percent_of_heat_capacity_that_carries_half_the_heat": 2.5}, "heat_carriers_along_the_worst_direction": {"median_speed_km_per_s": 0.91, "median_lifetime_ps": 23, "percent_of_heat_capacity_that_carries_half_the_heat": 0.26}, "frequency_below_which_heat_is_carried_cm-1": {"50%": 27, "90%": 84}, "percent_of_heat_by_frequency_cm-1": {"0 to 10": 13, "10 to 20": 22, "20 to 30": 21, "30 to 40": 16, "40 to 50": 9, "50 to 60": 5, "60 to 70": 1, "70 to 80": 1, "80 to 90": 5, "90 to 100": 2, "over 100": 5}, "percent_of_heat_by_branch": {"1": 23, "2": 28, "3": 27, "4": 5, "5": 4, "6": 1, "7 to 18": 13}, "modes_that_carry_the_most_heat": [{"branch": 3, "at": "q = (0, 1/19, 0)", "equivalent_wavevectors": 2, "frequency_cm-1": 13, "speed_km_per_s": 3.0, "lifetime_ps": 94, "percent_of_heat": 2.3}, {"branch": 3, "at": "q = (1/7, 1/19, −1/9)", "equivalent_wavevectors": 4, "frequency_cm-1": 16, "speed_km_per_s": 2.5, "lifetime_ps": 57, "percent_of_heat": 1.8}, {"branch": 1, "at": "q = (1/7, 1/19, 0)", "equivalent_wavevectors": 4, "frequency_cm-1": 8, "speed_km_per_s": 1.7, "lifetime_ps": 93, "percent_of_heat": 1.2}, {"branch": 3, "at": "q = (0, 0, 1/9)", "equivalent_wavevectors": 2, "frequency_cm-1": 9, "speed_km_per_s": 2.1, "lifetime_ps": 85, "percent_of_heat": 1.1}, {"branch": 3, "at": "q = (0, 1/19, 1/9)", "equivalent_wavevectors": 4, "frequency_cm-1": 17, "speed_km_per_s": 2.6, "lifetime_ps": 32, "percent_of_heat": 1.1}, {"branch": 3, "at": "q = (1/7, 1/19, 0)", "equivalent_wavevectors": 4, "frequency_cm-1": 16, "speed_km_per_s": 2.6, "lifetime_ps": 32, "percent_of_heat": 1.0}, {"branch": 2, "at": "q = (1/7, 0, −1/9)", "equivalent_wavevectors": 2, "frequency_cm-1": 7, "speed_km_per_s": 1.4, "lifetime_ps": 170, "percent_of_heat": 1.0}, {"branch": 2, "at": "q = (0, 1/19, 1/9)", "equivalent_wavevectors": 4, "frequency_cm-1": 10, "speed_km_per_s": 1.6, "lifetime_ps": 76, "percent_of_heat": 1.0}], "heat_capacity_weighted_anharmonic_linewidth_percent_of_frequency": 3.6, "cubic_forces_at_classical_thermal_displacements_percent_of_harmonic": 27, "four_phonon_percent_of_heat_carrying_phonons_scattering": 17, "tunnelling_percent_of_conductivity": 5}, "structure": {"cell": {"a": 12.484, "b": 4.084, "c": 7.803, "beta": 115.59}, "sites": [["Bi", "4i", 0.1512, 0, 0.4435], ["In", "4i", 0.1706, 0, 0.0924], ["S", "4i", 0.3873, 0, 0.1292]], "relaxed_in": "r²SCAN+rVV10", "starting_structure": "a calculated one from the Alexandria database"}, "ground_state": {"method": "r²SCAN+rVV10", "program": "dft", "energy_above_hull_meV_per_atom": 50, "magnetic_order": "none"}, "notes_on_the_results": {"notes": ["The direction of the lowest principal value lies 10° from the normal to b and c.", "The conductivity would be 26% higher without four-phonon scattering, and 8% lower in the relaxation-time approximation.", "Our own correction for the longest sound waves, which phono3py's mesh samples poorly, gives 8% of the conductivity.", "Tunnelling isn't calculated again for the mean values without four-phonon scattering, with one isotope of each element and in grains, but is held at 0.06 W/(m K).", "By the fitted force constants, the lowest optical mode at Γ is 41 cm⁻¹, moving the atoms mostly along b, with 48% of its kinetic energy on In, 41% on Bi and 10% on S; and the lowest mode of the waves that double the cell, at the zone-boundary point q = (1, 0, 0), is 14 cm⁻¹, moving the atoms mostly along c, with 58% of its kinetic energy on Bi and 33% on In. Under 40 cm⁻¹ the fit can be off by tens of cm⁻¹, and can hide a weak instability.", "A separate calculation of its harmonic spectrum, by frozen waves, found no imaginary mode at its own wavevectors.", "The remaining notes are on the crystal's structure and ground state.", "The crystal lies 50 meV per atom above another structure of this formula, one built by analogy with a form of BiInTe, in space group Pnma."]}, "run_times": {"this_property": ["Drawing of randomly displaced supercells: 1 s on 4 vCPUs (AMD EPYC).", "r²SCAN+rVV10 single point, 156 runs: from 7 s (18 atoms, 3×3×3 k-mesh) to 17 s (30 atoms, 9 k-points) on 16 vCPUs, summing to 24 min.", "r²SCAN+rVV10 single point, 92 runs: from 6 s (18 atoms, 12 k-points) to 22 s (18 atoms, 18 k-points) on 4 vCPUs (AMD EPYC), summing to 23 min.", "r²SCAN DFPT permittivity and Born charges with their ground state (6 atoms, 240 k-points, further k-points of its own for the field's response): 50 s on 16 vCPUs (AMD EPYC).", "phono3py and FourPhonon, phonon Boltzmann transport with three-phonon scattering and randomly sampled four-phonon processes, after a fit of force constants to given forces (6 atoms, 2,394 three-phonon q-points): 6.9 min on 16 vCPUs (AMD EPYC).", "Together these used 10 vCPU-hours."]}}